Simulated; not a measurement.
{"material": "amorphous Si₆₈Li₂₁Y₁₁ oxide", "family": "silicate glasses and oxynitrides", "design": {"base": "Si", "second": "Y", "second_percent": 11, "third": "Li", "third_percent": 21, "fourth": null, "fourth_percent": 0, "nitrogen": 0}, "nominal_atomic_percent": {"Li": 7.98, "O": 61.98, "Si": 25.86, "Y": 4.18}, "method": "One cell of this glass, which learned potentials quenched from the melt and DFT then relaxed. One cell's values scatter about the glass's. Springs kept the hot anions from pairing. So fast a quench leaves more disorder than a real glass has, and the composition may really crystallise or unmix. VASP then calculated the cells in r²SCAN+rVV10 at one k-point, without spin. A learned potential proposes how the ions follow a strain or a field, and directions in which it slides are pinned. That can leave one cell's modulus a fifth too high. The moduli are Voigt's averages, an upper bound. Neighbours are counted within 1.32 times the cation's usual distance to its three nearest anions, and their means are over the cations. The mean bond length averages each kind of bond's median. The formation energy is from the elements' crystals and molecules, with no correction. The electrons' responses are plain r²SCAN's. The spectrum is of independent electrons on a finer mesh, with the empty bands raised by HSE06's shift. Tauc's line is fitted where α is 30,000 to 200,000 per cm, and no gap is given where it ends well below the cells' lowest transitions. The index is at 633 nm, from ε∞ in a finite field, with that spectrum's dispersion.", "check_against_measurements": {"summary": "Against measurements on dense films and bulk glasses of oxides and oxynitrides, this method's mean error, and its root-mean-square error in a change, were: density 1% low and 5% (45 cases); Young's modulus 18% low and 21% (29 cases); index 1% high and 3% (34 cases); dielectric constant κ 3% low and 37% (76 cases); Tauc gap 13% low and 23% (31 cases, and 1 with no value). Over amorphous materials of all sorts, they were 1% high and 2% for 50 bond lengths, and 1% high and 13% for 53 coordination numbers. No formation energy or thermal conductivity was compared.", "properties": {"density": {"bar": "met", "least_change_taken_as_resolved": "12%"}, "Young's modulus": {"bar": "missed, with an error in a change of 21% (23% among films), against a bar of 11% and 64% for predicting no change", "least_change_taken_as_resolved": "26%"}, "refractive index": {"bar": "missed, with an error in a change of 4.1% among films, against a bar of 3.5% and 19% for predicting no change", "least_change_taken_as_resolved": "7%"}, "dielectric constant κ": {"bar": "missed, with an error in a change of 37% (45% among films), against a bar of 15% and 90% for predicting no change", "least_change_taken_as_resolved": "57%"}, "Tauc gap": {"bar": "missed, with an error in a change of 23%, against a bar of 9% and 39% for predicting no change", "least_change_taken_as_resolved": "26%"}, "mean bond length": {"bar": "missed, with an error in a change of 2.7% among films, against a bar of 2% and 22% for predicting no change", "least_change_taken_as_resolved": "4%"}, "mean coordination number": {"bar": "missed, with an error in a change of 13% (15% among films), against a bar of 10% and 69% for predicting no change", "least_change_taken_as_resolved": "17%"}}}, "atoms_in_the_cell": {"Li": 8, "O": 62, "Si": 26, "Y": 4}, "density_g_per_cm3": 2.769, "youngs_modulus_gpa": 78.418, "mean_coordination": 4.184, "mean_bond_length_angstrom": 1.801, "formation_energy_ev_per_atom": -2.994, "static_dielectric_constant": 6.522, "refractive_index": 1.582, "tauc_gap_ev": 6.451, "bulk_modulus_gpa": 47.795, "shear_modulus_gpa": 31.967, "electronic_dielectric_constant": 2.468, "hse06_gap_between_levels_at_gamma_ev": 5.998, "failures": [], "structure_from_the_learned_potential": {"cubic_cell_side_angstrom": 10.886, "positions_angstrom": {"Li": [[5.209, 7.504, 2.099], [8.117, 5.612, 9.234], [0.407, 6.603, 1.136], [1.78, 4.358, 1.295], [3.589, 6.685, 7.163], [5.202, 2.43, 3.055], [10.586, 6.933, 9.588], [1.967, 9.329, 1.924]], "O": [[0.791, 9.327, 5.573], [6.979, 6.392, 1.907], [8.62, 8.258, 7.384], [8.773, 3.505, 1.664], [10.43, 10.365, 10.886], [8.09, 5.873, 6.162], [10.798, 3.536, 6.709], [3.705, 2.08, 9.242], [6.406, 8.834, 6.099], [7.382, 4.035, 8.641], [4.648, 6.224, 0.735], [6.449, 4.179, 0.584], [1.316, 1.115, 9.859], [3.294, 8.348, 8.253], [6.895, 6.639, 10.272], [10.217, 8.689, 3.588], [10.353, 7.117, 5.829], [6.298, 8.637, 8.673], [0.153, 4.841, 1.942], [1.611, 3.778, 9.546], [2.128, 10.663, 7.247], [2.893, 9.825, 3.359], [1.739, 4.412, 5.038], [2.734, 3.204, 7.071], [3.947, 7.426, 3.699], [1.483, 0.511, 1.53], [0.688, 1.098, 5.306], [7.429, 7.541, 4.051], [9.002, 1.537, 5.69], [10.37, 10.842, 7.307], [2.622, 2.661, 0.676], [4.642, 5.406, 6.197], [2.2, 7.421, 1.641], [8.647, 9.702, 1.796], [6.037, 1.879, 8.519], [3.674, 5.454, 8.967], [9.941, 0.506, 3.397], [2.155, 2.618, 3.146], [3.796, 9.149, 5.822], [7.975, 10.033, 4.293], [5.511, 9.41, 3.717], [2.109, 9.533, 10.774], [10.083, 7.744, 0.38], [10.131, 3.082, 3.882], [4.109, 1.117, 2.234], [7.704, 10.648, 7.394], [6.306, 3.455, 6.065], [4.536, 10.718, 7.913], [1.398, 7.145, 4.135], [9.605, 6.017, 8.241], [5.655, 8.705, 0.487], [1.459, 6.347, 10.03], [5.221, 0.308, 10.484], [8.092, 9.158, 10.315], [4.3, 3.579, 4.301], [6.688, 1.88, 2.057], [8.927, 5.372, 3.472], [7.74, 2.114, 10.582], [2.808, 5.178, 2.865], [1.553, 5.47, 7.463], [8.712, 1.941, 8.165], [6.313, 5.105, 3.965]], "Si": [[0.81, 10.73, 6.349], [6.718, 8.309, 10.219], [2.283, 2.391, 9.983], [4.847, 0.885, 9.083], [5.444, 4.48, 5.167], [1.428, 4.038, 6.6], [8.97, 0.713, 7.127], [2.053, 5.265, 8.997], [9.25, 9.947, 3.278], [1.114, 10.767, 0.021], [0.238, 8.042, 4.79], [2.741, 3.922, 3.917], [6.163, 5.777, 0.627], [10.227, 1.62, 4.548], [7.483, 6.063, 3.426], [3.42, 9.656, 7.342], [3.904, 9.027, 4.214], [9.815, 4.215, 2.699], [7.456, 2.496, 9.057], [2.619, 1.604, 1.96], [7.409, 2.917, 1.076], [9.403, 9.156, 0.402], [6.839, 8.923, 4.569], [9.175, 6.796, 6.904], [7.257, 9.089, 7.446], [2.555, 6.788, 3.06]], "Y": [[4.674, 3.814, 7.783], [3.229, 7.639, 10.433], [5.757, 10.796, 1.553], [8.654, 3.893, 6.664]]}}, "structure_relaxed_by_dft": {"cubic_cell_side_angstrom": 10.856, "positions_angstrom": {"Li": [[5.205, 7.485, 2.105], [8.114, 5.586, 9.249], [0.414, 6.583, 1.097], [1.822, 4.376, 1.235], [3.611, 6.683, 7.142], [5.228, 2.319, 3.173], [10.56, 6.954, 9.534], [1.935, 9.305, 1.91]], "O": [[0.795, 9.301, 5.562], [6.977, 6.369, 1.884], [8.583, 8.236, 7.384], [8.763, 3.514, 1.653], [10.369, 10.347, 0.004], [8.044, 5.864, 6.134], [10.767, 3.509, 6.678], [3.692, 2.062, 9.202], [6.371, 8.792, 6.084], [7.341, 4.034, 8.623], [4.617, 6.183, 0.741], [6.424, 4.143, 0.587], [1.285, 1.126, 9.825], [3.283, 8.327, 8.234], [6.854, 6.611, 10.233], [10.197, 8.666, 3.562], [10.3, 7.105, 5.799], [6.245, 8.609, 8.65], [0.188, 4.829, 1.928], [1.612, 3.78, 9.538], [2.122, 10.642, 7.244], [2.865, 9.803, 3.346], [1.732, 4.405, 5.014], [2.734, 3.211, 7.056], [3.947, 7.411, 3.681], [1.469, 0.511, 1.525], [0.696, 1.105, 5.295], [7.405, 7.531, 4.023], [8.967, 1.529, 5.664], [10.331, 10.804, 7.288], [2.644, 2.637, 0.674], [4.659, 5.402, 6.178], [2.189, 7.402, 1.632], [8.591, 9.683, 1.801], [6.028, 1.873, 8.498], [3.668, 5.449, 8.931], [9.92, 0.512, 3.382], [2.155, 2.587, 3.151], [3.776, 9.123, 5.802], [7.968, 10.006, 4.316], [5.493, 9.402, 3.702], [2.085, 9.516, 10.73], [10.021, 7.721, 0.37], [10.106, 3.088, 3.874], [4.115, 1.083, 2.237], [7.661, 10.622, 7.381], [6.311, 3.428, 6.034], [4.543, 10.692, 7.864], [1.405, 7.115, 4.134], [9.58, 5.983, 8.208], [5.595, 8.664, 0.49], [1.449, 6.345, 10.001], [5.214, 0.292, 10.449], [8.026, 9.148, 10.295], [4.295, 3.562, 4.301], [6.7, 1.86, 2.087], [8.93, 5.379, 3.46], [7.731, 2.096, 10.564], [2.82, 5.158, 2.849], [1.531, 5.464, 7.438], [8.69, 1.943, 8.143], [6.311, 5.08, 3.934]], "Si": [[0.808, 10.705, 6.338], [6.665, 8.276, 10.191], [2.278, 2.383, 9.953], [4.84, 0.876, 9.05], [5.448, 4.464, 5.145], [1.422, 4.032, 6.576], [8.932, 0.711, 7.107], [2.044, 5.262, 8.968], [9.223, 9.925, 3.274], [1.085, 10.748, 0.017], [0.242, 8.02, 4.772], [2.739, 3.903, 3.902], [6.135, 5.741, 0.627], [10.204, 1.626, 4.535], [7.477, 6.051, 3.406], [3.413, 9.634, 7.321], [3.887, 9.013, 4.196], [9.81, 4.217, 2.687], [7.439, 2.494, 9.044], [2.626, 1.582, 1.96], [7.398, 2.901, 1.092], [9.344, 9.138, 0.402], [6.814, 8.904, 4.56], [9.135, 6.779, 6.885], [7.215, 9.063, 7.433], [2.554, 6.763, 3.048]], "Y": [[4.686, 3.813, 7.771], [3.225, 7.631, 10.41], [5.772, 10.757, 1.544], [8.627, 3.89, 6.642]]}}, "run_times": ["melt and quench on the learned potential PET-MAD-S 1.6, 6 runs (97 to 100 atoms): 6,962 to 7,496 s each on 4 vCPUs (AMD EPYC).", "r²SCAN+rVV10 relaxation in VASP, 6 runs (97 to 100 atoms): 300 to 1,034 s each on 16 vCPUs (AMD EPYC, Intel Xeon).", "r²SCAN response to a field in VASP, 4 runs (100 atoms): 762 to 1,890 s each on 16 vCPUs (AMD EPYC, Intel Xeon).", "r²SCAN+rVV10 force constants in VASP, 4 runs (100 atoms): 410 to 796 s each on 16 vCPUs (Intel Xeon).", "r²SCAN+rVV10 elastic constants in VASP, 6 runs (97 to 100 atoms): 619 to 1,078 s each on 16 vCPUs (Intel Xeon).", "HSE06 levels in VASP, 4 runs (100 atoms): 94 to 136 s each on 16 vCPUs (AMD EPYC, Intel Xeon).", "r²SCAN optical spectrum in VASP, 4 runs (100 atoms): 370 to 828 s each on 16 vCPUs (AMD EPYC, Intel Xeon)."]}